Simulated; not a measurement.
{"formula": "Mg2Al4Si5O18", "space_group": "Cccm", "property": "pair of antisites", "of": {"defect": "Al and Si on each other's sites", "charge": 0}, "method": {"name": "r²SCAN supercell, relaxed in a fixed cell", "program": "dft", "known_error": "It wasn't checked against measurement; in our tests larger cells changed it by up to 0.52 eV, and may change it by more where the two atoms aren't neighbours or leave their sites."}, "notes": ["Two nearby atoms of unlike elements, from among Al, Mg and Si, were exchanged in a supercell of 116 atoms that repeats every 9.8 Å, and all atoms were relaxed in the fixed cell.", "Only the neutral defect was calculated, though in a crystal with a gap a charged one may cost less.", "An element's sites are numbered in the order in which the structure lists them.", "The remaining notes are on the crystal's structure and ground state.", "The gap in r²SCAN is typically 20 to 30% too narrow, by our tests."], "caution": "The crystal's structure or ground state is in some doubt; see the notes after the results.", "values": {"energy_to_exchange_two_nearby_atoms_eV": 0.79}, "structure": {"cell": {"a": 9.721, "b": 17.09, "c": 9.37}, "sites": [["Mg", "8h", 0, 0.1624, 0.25], ["Al", "8k", 0.25, 0.25, 0.25], ["Al", "8l", 0.1916, 0.0508, 0], ["Si", "4a", 0, 0, 0.25], ["Si", "8l", 0.0781, 0.3071, 0], ["Si", "8l", 0.2381, 0.6355, 0], ["O", "8l", 0.0797, 0.6648, 0], ["O", "8l", 0.1851, 0.3774, 0], ["O", "8l", 0.2499, 0.5435, 0], ["O", "16m", 0.0836, 0.0625, 0.1511], ["O", "16m", 0.1028, 0.2524, 0.1413], ["O", "16m", 0.189, 0.1737, 0.3584]], "relaxed_in": "r²SCAN", "starting_structure": "a calculated one from the Materials Project"}, "ground_state": {"method": "r²SCAN", "program": "dft", "energy_above_hull_meV_per_atom": 0, "magnetic_order": "none"}, "notes_on_the_results": {"notes": ["The cheapest pair is Al2–Si2 (3.30 Å), whose exchange takes 0.79 eV.", "The mean distance to the atoms that were nearest to each site goes from 1.74 to 1.63 Å with Si on Al2's site (4 O) and from 1.62 to 1.73 Å with Al on Si2's site (4 O).", "The crystal's gap in r²SCAN is 5.62 eV, and the swap leaves 2.0 electrons in it, about 0.4 eV above the valence band. Further filled levels lie up to about 0.2 eV above the valence band.", "A learned potential (PET-OMat) gave DFT its first guesses, and found no other low minimum by pushing the atoms around this pair, leaving aside any in which it goes back. Also relaxed: Al2–Si1 (3.12 Å), 0.02 eV higher; Al2–Si3 (3.26 Å), 0.04 eV higher; Al1–Mg (2.85 Å), 0.44 eV higher; Al1–Si2 (3.04 Å), 0.52 eV higher; Al1–Si3 (3.05 Å), 0.59 eV higher; Al1–Si1 (4.92 Å), 0.80 eV higher. Further pairs were relaxed only with that potential, which puts Al2–Mg (3.55 Å), Mg–Si1 (2.78 Å), Mg–Si2 (3.49 Å) and Mg–Si3 (3.49 Å) higher, though it can misrank them.", "The remaining notes are on the crystal's structure and ground state.", "Learned potentials relaxed some other structures of this formula and put them higher, and DFT didn't calculate them, so one may still be lower."]}, "run_times": {"this_property": ["The learned potential PET-OMat, relaxations of a supercell with an antisite pair (116 atoms, 11 defect positions): 1.9 min on 16 vCPUs (Intel Xeon).", "r²SCAN relaxation in a fixed cell, 8 runs (116 atoms, 4 k-points): from 17 s to 52 s (both of those: 5 steps) on 16 vCPUs, summing to 5.1 min.", "r²SCAN single point, 18 runs: from 13 s (58 atoms, 24 k-points) to 74 s (116 atoms, 4 k-points, spin-polarised) on 16 vCPUs (Intel Xeon), summing to 15 min.", "r²SCAN single point (58 atoms, 8 k-points): 43 s on 4 vCPUs (Intel Xeon).", "Together these used 5.9 vCPU-hours.", "Its runs, timed or not, include those on the perfect crystal."]}}